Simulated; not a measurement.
{"formula": "NiGa2S4", "space_group": "C2", "property": "refractive index and optical absorption", "method": {"name": "r²SCAN by independent particles, moved to HSE06's gap, without excitons, local fields, phonons or spin–orbit coupling", "program": "dft", "known_error": "We have no test on magnets, and in our tests on 54 other crystals with direct gaps over 1.2 eV, it missed the refractive index measured below the gap by 3% on average."}, "notes": ["HSE06 can open a false gap in a magnetic chalcogenide, pnictide or intermetallic compound of V, Cr, Fe, Co or Ni that is really a metal, or make a real gap far too wide: in one of our tests three times the measured one.", "The onsets share the error of HSE06's gap. In our tests on 44 magnetic insulators of 3d metals, HSE06 missed the measured gap, mostly an edge of absorption, by 0.7 eV on average, and was usually too wide.", "The remaining notes are on the crystal's structure and ground state.", "r²SCAN can choose the wrong magnetic order, or give one to a crystal that really has none."], "caution": "Some of these results are doubtful; see the notes after them.", "values": {"refractive_index_at_long_wavelengths": 2.42, "electronic_permittivity": 5.88, "refractive_index_at_589_nm": 2.62, "refractive_index_at_589_nm_by_polarisation": {"at 28° from b": 2.56, "at 40° from c": 2.58, "at 55° from a": 2.73}, "birefringence_at_long_wavelengths": 0.123, "birefringence_at_589_nm": 0.179, "abbe_number": null, "onset_of_direct_absorption_at_1_per_μm_eV": 2.58, "onset_above_band_gap_eV": 0.36, "onset_of_direct_absorption_at_10_per_μm_eV": 2.81, "direct_absorption_at_589_nm_per_μm": 0, "efficiency_of_an_ideal_solar_cell_0.5_μm_thick_by_direct_absorption_percent": 10.9}, "structure": {"cell": {"a": 11.818, "b": 5.039, "c": 5.245, "beta": 113.43}, "sites": [["Ni", "2a", 0, 0, 0], ["Ga", "4c", 0.249, 0.4702, 0.2469], ["S", "4c", 0.1201, 0.7153, 0.8764], ["S", "4c", 0.1235, 0.2181, 0.3874]], "relaxed_in": "r²SCAN", "starting_structure": "a calculated one from the Alexandria database"}, "ground_state": {"method": "r²SCAN", "program": "dft", "energy_above_hull_meV_per_atom": 53, "magnetic_order": "antiferromagnetic"}, "notes_on_the_results": {"notes": ["Every transition is moved up by 1.49 eV, which makes the least direct gap 2.38 eV, as in HSE06. The band gap in HSE06 is 2.21 eV, and without phonons nothing is absorbed between the two.", "The transition across r²SCAN's least direct gap is weak: its Kane energy 2|p|²/m is 0.04 eV, as a mean over polarisations. The first transition at that point whose mean Kane energy is 1 eV or more lies 1.77 eV higher.", "Some polarisation reaches 1 per μm at 2.40 eV, and at 2.65 eV all of them do, a spread of 0.25 eV. The first polarisation lies at 40° from c and the last at 40° from a, 82° apart. In between, the strongest absorption falls back to 1.2 per μm, at 2.52 eV.", "The mean index rises by 0.2809 from 656 to 486 nm, for an Abbe number of 5.8, which doesn't count, since the crystal absorbs at or near those wavelengths.", "The mean indices, the absorption, its onsets and the efficiency are from n and k averaged over the three principal polarisations, whose permittivities are the eigenvalues of the complex tensor. The electronic permittivity is the mean of those eigenvalues in the static limit, and so needn't be the mean index squared.", "Sunlight (AM1.5G) offers 10.4 mA/cm² above the band gap of 2.21 eV, of which a film 500 nm thick on a mirror, with no reflection at its front, absorbs 6.3 by direct transitions. With only the radiative loss of a perfect absorber with that gap, a film's efficiency would be 10.9%. That is as uncertain as the absorption near the edge.", "The shift exceeds the gap that it corrects, so the strength of the absorption near the edge is uncertain. Where that absorption is strong, the index is uncertain too, even at long wavelengths. In a magnet one shift for all transitions is crude, and those within an ion's own shell, which colour many such crystals, are missing.", "Its magnetic order, with its orbitals, has less symmetry than the given structure, and so adds to any difference between polarisations. Domains, or warmth, would average that part out.", "The remaining notes are on the crystal's structure and ground state.", "The crystal's relaxation began in space group I-42m with 7 atoms in the primitive cell, and didn't keep that symmetry.", "The crystal lies 53 meV per atom above another structure of this formula, one from the Materials Project in space group P-3m1.", "Without a U, the gap in r²SCAN of a compound with moments on an open d shell can be several times too narrow."]}, "run_times": {"this_property": ["HSE06 single point with band energies (14 atoms, 30 k-points, bands at 8 k-points, spin-polarised): 1.8 min on 16 vCPUs (Intel Xeon).", "PBEsol+U single point (14 atoms, 12 k-points, spin-polarised): 12 s on 4 vCPUs (Intel Xeon).", "PBEsol+U single point (14 atoms, 12 k-points, spin-polarised): 8 s on 16 vCPUs (Intel Xeon).", "PBEsol+U search for the lowest filling of the orbitals (14 atoms, 12 k-points, spin-polarised, light settings): 16 s on 4 vCPUs (Intel Xeon).", "HSE06 single point with band energies (14 atoms, 30 k-points, bands at 8 k-points, spin-polarised): 8.6 min on 16 vCPUs (Intel Xeon).", "r²SCAN single point with independent-particle optics, 2 runs (14 atoms, 140 k-points, spin-polarised): 3.8 min (1 k-point for the optics, 31 empty bands) and 44 min (66 empty bands, k·p interpolation between the k-points) on 4 vCPUs (Intel Xeon).", "Together these used 6.0 vCPU-hours."]}}